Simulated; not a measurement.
{"formula": "CaPdBi3", "space_group": "Amm2", "property": "electric field gradients and quadrupole couplings", "method": {"name": "r²SCAN+rVV10", "program": "our DFT code", "known_error": "In our tests on 74 crystals, 83 quadrupole couplings of various elements lay typically 10% from the measured ones, and within 25% four times in five, though small ones can be far off."}, "notes": ["The gradients are for atoms at rest. Vzz is the tensor's principal value of largest size. A coupling is the size of eQVzz/h, for the isotope's tabulated quadrupole moment Q (Stone, IAEA, INDC(NDS)-0833, 2021, and for Bi arXiv:2503.19488). A site's number counts its element's sites in the structure's order. The gradients are calculated with harder PAW data than usual, which can change the gradients at elements other than Bi by about a tenth.", "Spin–orbit coupling is left out, which can move the gradients at and beside Bi. In our tests it moved some heavy elements' by next to nothing, and Bi's in Bi₂Se₃ by over half.", "The gradient at Pd is what is left of large parts that cancel. In our repeats of gradients over 0.3 × 10²¹ V/m² that passed our other checks, our DFT code's and VASP's sizes differed by over a quarter at 3 of 36 sites of Pd and 12 of 55 of Pt."], "caution": "Some of these results are doubtful; see the notes after them.", "structure": {"cell": {"a": 4.502, "b": 4.904, "c": 12.752}, "sites": [["Ca", "2a", 0, 0, 0], ["Pd", "2a", 0, 0, 0.3469], ["Bi", "2a", 0, 0, 0.7276], ["Bi", "2b", 0.5, 0, 0.2163], ["Bi", "2b", 0.5, 0, 0.4822]], "relaxed_in": "r²SCAN+rVV10", "starting_structure": "a calculated one from the Alexandria database"}, "values": {"sites": {"Ca": {"Vzz_1e21_V_per_m2": -1.62, "asymmetry": 0.7, "isotope": "43Ca", "quadrupole_coupling_size_MHz": 1.6, "highest_NQR_line_MHz": 0.325}, "Pd": {"Vzz_1e21_V_per_m2": 0.26, "asymmetry": 0.65, "isotope": "105Pd", "quadrupole_coupling_size_MHz": 4.13, "highest_NQR_line_MHz": 1.16}, "Bi1": {"Vzz_1e21_V_per_m2": -57.7, "asymmetry": 0.19, "Vzz_axis": "along c", "isotope": "209Bi", "quadrupole_coupling_size_MHz": 589, "highest_NQR_line_MHz": 97.8}, "Bi2": {"Vzz_1e21_V_per_m2": 29.9, "asymmetry": 0.02, "Vzz_axis": "along b", "isotope": "209Bi", "quadrupole_coupling_size_MHz": 305, "highest_NQR_line_MHz": 50.8}, "Bi3": {"Vzz_1e21_V_per_m2": 79.8, "asymmetry": 0.71, "Vzz_axis": "along c", "isotope": "209Bi", "quadrupole_coupling_size_MHz": 815, "highest_NQR_line_MHz": 130}}}, "ground_state": {"method": "r²SCAN+rVV10", "program": "our DFT code", "energy_above_hull_meV_per_atom": 84, "magnetic_order": "none"}, "notes_on_the_results": {"notes": ["By Löwdin's projections, Bi1's p orbital along the axis of Vzz holds 1.31 electrons, and the two across it 1.00 each on average; Bi2's p orbital along the axis of Vzz holds 0.98 electrons, and the two across it 1.10 each on average; Bi3's p orbital along the axis of Vzz holds 0.92 electrons, and the two across it 1.32 each on average. These counts move charge from anions to cations, so they compare only between sites with like neighbours, and to about 0.03 electron. In our tests such counts followed large changes of a gradient, but not always those of about 10%.", "At Ca and Pd, a coarser mesh of k-points may change the gradient by up to a quarter, or by 0.04 × 10²¹ V/m² where it is small."]}, "run_times": {"this_property": ["Our DFT code, r²SCAN+rVV10 single point with electric field gradients, 2 runs (5 atoms, 800 eV cutoff): 29 s (1,408 k-points) and 50 s (3,000 k-points) on 16 vCPUs (AMD EPYC).", "Our DFT code, r²SCAN+rVV10 single point (5 atoms, 640 k-points): 68 s on 4 vCPUs (Intel Xeon).", "Together these used 26 vCPU-minutes."]}}